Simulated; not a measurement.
{"material": "amorphous Si₂N₂O", "defect": "Ti in place of Si", "method": "These results are calculated by density functional theory, in the hybrid HSE06 unless a key names another functional. The film is modelled by 6 periodic cells, with no surface, which were chosen from 32 for a low energy, a wide gap and few dangling bonds. First the learned potential PET-MAD-S 1.6 quenched 1 from the melt at about 60 K/ps, with springs to keep hot anions from pairing; learned NEP potentials quenched 5 from the melt at about 4 K/ps and a chosen density, with springs against gas molecules, and the learned PET-MAD-S 1.6 annealed those. r²SCAN then aged each by keeping whichever of over 100 local disturbances lowered it, and r²SCAN+rVV10 relaxed it to zero stress. Plain r²SCAN then relaxed its atoms once more. Each site is a random Si atom of a cell. The film only relaxes about the defect, and isn't melted or annealed with it, so an impurity that was there during growth may be bonded otherwise. Our plane-wave PAW DFT code relaxed each charge at fixed volume and spin, first in r²SCAN (500 eV) from distorted starts and from the neighbouring charges' structures, and then in HSE06 (450 eV) from the best of those, at the k-point (¼, ¼, ¼), with Γ too for the band edges. Spin–orbit coupling and zero-point motion are left out. Charged cells have Kumagai and Oba's correction, and vertical levels that of Gake et al., both in our own code, with the film's dielectric constants from perturbation theory in r²SCAN, at Γ in one to three of its cells.", "known_error": "In our tests, mostly on vacancies, H and main-group guests in oxides and nitrides, a site's thermodynamic level in HSE06 moved by 0.05 eV in VASP at the same structures (root mean square), by 0.2 in a cell four times as large, and by 0.2 with 60% more starts, which moved a mean of six sites by 0.1. Most hardly moved, and a few by 1 eV or more. Those starts moved HSE06's vertical levels by 0.4 eV, and formation energies in both HSE06 and r²SCAN by 0.2, apart from two sites in Si₃N₄. Where we compared them, HSE06's gaps of such cells lay from about 1.5 eV under measured ones (SiO₂ and AlN) to about 1 over (Nb₂O₅), so whether a level near an edge is in a real film's gap isn't settled.", "check_against_measurements": "We found no measured level of an identified defect in an amorphous nitride. In HSE06, eleven vertical levels in amorphous oxides were 0.9 eV from measured absorption, photoemission and detrapping energies (root mean square), which misses our bar of 0.6, though an absorption also has the attraction that these leave out. The error in a change was 1.2 eV, against 2.1 for predicting none. HSE06's thermodynamic levels in two silicate glasses failed against redox potentials in melts: under 80% of pairs were in order, and changes were worse than predicting none. A melt compensates each charge and these cells don't, and the errors follow the defect's charge, by about 1 eV for each unit.", "definitions": "A level is the Fermi level at which two relaxed charges are equal in energy, whatever barrier lies between them. A vertical level keeps the atoms of its first charge, and has no attraction between electron and hole. Each method's edges are its own highest filled and lowest empty levels of the same cell with nothing added. They can be tail states, and they and the film's own traps can lie on the miscoordinated atoms that a fast quench leaves. U is the level at which a charge gains an electron less that at which it loses one. It is given only at sites where every carrier is on or beside the defect, and the spin on the Ti changes in both steps with no bond between anions made or broken, so its mean needn't be the difference of the mean levels. A carrier counts as spread if under about half of it lies in a sphere of 15 atoms' volume. So small a cell can't hold a shallow, hydrogen-like state. A state with no unpaired electron is spin-restricted. Each method has its own state of each charge, which is the lowest that it found, except that one with a spread carrier has to be 0.7 eV lower to count, and one with a carrier trapped elsewhere 0.5 eV. Charges that weren't tried can be lower, as the film itself can trap further carriers. A bond is any contact within 0.45 Å of the covalent radii's sum that no third atom bridges at over 80°. Formation energies have the Fermi level at the method's own valence edge, and exchange atoms with ω-Ti and Si. They leave out what the glass itself gained, where undoing the defect shows a gain. If the Ti held all the change, its formal valence would be the charge plus 4. An atom's spin or share is that in its Voronoi cell.", "charges_tried": ["+1", "0", "−1", "−2"], "site": "5 of 6", "place_angstrom": [10.83, 2.22, 8.73], "bonds_of_the_Si_that_was_there_in_r2scan": "O at 1.65, N at 1.68, N at 1.69, N at 1.83 Å", "the_host_cells_atoms_by_number_of_bonds_in_r2scan": {"N": {"2": 1, "3": 41, "4": 2}, "O": {"2": 22}, "Si": {"4": 43, "5": 1}}, "structure_before_relaxing_made_from_the_r2scan_host": {"lattice_angstrom": [[11.337, 0.254, -0.166], [0.25, 10.984, -0.148], [-0.163, -0.148, 10.613]], "positions_angstrom": {"N1": [8.77, 9.13, 2.86], "N2": [8.17, 6.69, 4.06], "N3": [2.21, 6.44, 2.21], "N4": [10.74, 3.15, 1.56], "N5": [10.92, 9.67, 0.27], "N6": [0.51, 2.91, 10.1], "N7": [9.17, 7.46, 9.51], "N8": [11.46, 5.09, 3.51], "N9": [9.17, 4.62, 10.14], "N10": [5.64, 9.97, 2.73], "N11": [2.77, 4.83, 10.33], "N12": [8.68, 7.69, 6.68], "N13": [3.48, 1.18, 2.65], "N14": [6.34, 8.63, 5.38], "N15": [10.79, 10.63, 2.88], "N16": [7.32, 0.22, 6.13], "N17": [9.13, 4.55, 5.44], "N18": [8.39, 0.29, 0.86], "N19": [7.36, 4.24, 8.06], "N20": [2.13, 9.41, 2.17], "N21": [6.39, 2.25, 1.66], "N22": [6.63, 4.73, 0.22], "N23": [3.69, 10.61, 0.24], "N24": [2.83, 3.4, 8.26], "N25": [6.66, 5.74, 5.85], "N26": [4.66, 9.15, 8.93], "N27": [-0.02, 8.02, 7.86], "N28": [7.24, 9.33, 8.19], "N29": [7.6, 2.59, 5.81], "N30": [10.2, 1.32, 5.37], "N31": [10.31, 1.21, 9.96], "N32": [4.44, 4.2, 2.03], "N33": [9.78, 2.94, 7.61], "N34": [3.45, 2.3, 0.21], "N35": [5.73, 0.41, 10.11], "N36": [-0.3, 5.66, 1.09], "N37": [4.19, 8.08, 0.94], "N38": [4.15, 10.43, 4.59], "N39": [1.0, 0.55, 1.45], "N40": [5.65, 1.64, 4.31], "N41": [7.08, 4.03, 3.27], "N42": [8.21, 1.09, 3.54], "N43": [3.41, 0.74, 8.56], "N44": [2.04, 3.66, 2.07], "O45": [8.64, 6.83, 1.38], "O46": [0.62, 1.98, 3.82], "O47": [2.84, 9.79, 6.75], "O48": [6.75, 6.8, 8.35], "O49": [4.02, 7.91, 3.65], "O50": [6.67, 9.06, 0.22], "O51": [5.06, 2.29, 6.97], "O52": [0.52, 1.46, 7.72], "O53": [2.27, 8.54, 9.3], "O54": [2.73, 1.44, 6.12], "O55": [5.36, 10.58, 6.89], "O56": [0.43, 7.13, 10.02], "O57": [11.25, 7.84, 2.88], "O58": [0.29, 3.57, 5.98], "O59": [11.05, 6.5, 5.73], "O60": [10.46, 8.98, 5.14], "O61": [1.41, 10.69, 4.75], "O62": [4.72, 5.31, 7.98], "O63": [9.66, 9.9, 8.8], "O64": [2.25, 6.2, 8.05], "O65": [7.69, 2.3, 9.94], "O66": [6.42, 7.59, 2.35], "Si67": [3.5, 2.73, 1.89], "Si68": [10.39, 7.86, 6.36], "Si69": [8.01, 7.57, 2.63], "Si70": [0.58, 3.35, 2.93], "Si71": [7.11, 1.43, 0.35], "Si72": [10.76, 5.04, 5.11], "Si73": [2.3, 3.22, 9.9], "Si74": [8.93, 10.81, 2.35], "Si75": [6.29, 5.47, 7.53], "Si76": [9.74, 10.73, 10.17], "Si77": [7.59, 3.95, 9.79], "Si78": [2.58, -0.01, 1.77], "Si79": [4.69, 0.44, 3.59], "Si80": [3.08, 7.94, 2.29], "Si81": [6.16, 4.05, 1.64], "Si82": [10.33, 8.99, 3.55], "Si83": [6.17, 1.63, 5.98], "Si84": [8.44, 3.68, 6.85], "Si85": [0.15, 1.75, 0.7], "Si86": [1.32, 7.36, 8.69], "Si87": [10.75, 4.36, 0.34], "Si88": [8.49, 1.17, 5.27], "Si89": [0.49, 6.15, 2.53], "Si90": [9.52, 6.41, 0.11], "Si91": [6.78, 9.85, 6.6], "Si92": [10.94, 2.48, 6.42], "Si93": [6.19, 9.74, 9.46], "Si94": [2.82, 10.85, 5.51], "Si95": [7.42, 7.27, 5.51], "Si96": [6.92, 2.29, 3.3], "Si97": [4.01, 0.77, 10.15], "Si98": [7.69, 5.04, 4.53], "Si99": [-0.05, 0.58, 4.32], "Si100": [3.54, 8.89, 10.19], "Si101": [3.5, 2.04, 7.45], "Si102": [8.02, 7.8, 8.29], "Si103": [5.09, 9.05, 4.19], "Si104": [0.59, 9.96, 1.65], "Si105": [10.56, 8.5, 9.36], "Si106": [3.0, 5.06, 1.48], "Si107": [4.04, 10.19, 7.76], "Si108": [3.27, 5.05, 8.63], "Si109": [5.71, 8.76, 1.49], "Ti110": [10.83, 2.22, 8.73]}}, "gap_in_hse06_ev": 4.71, "gap_in_r2scan_ev": 3.81, "levels": [{"charges": "+1/0", "above_valence_edge_in_hse06_ev": 0.51, "below_conduction_edge_in_hse06_ev": 4.21, "above_valence_edge_in_r2scan_ev": -0.04, "notes_on_hse06": ["Here a carrier lies mainly on the film's atoms beyond the defect's first neighbours at charge +1, in a trap that the film has anyway or that the defect made."]}, {"charges": "0/−1", "above_valence_edge_in_hse06_ev": 2.45, "below_conduction_edge_in_hse06_ev": 2.27, "above_valence_edge_in_r2scan_ev": 2.09}, {"charges": "−1/−2", "above_valence_edge_in_hse06_ev": 4.07, "below_conduction_edge_in_hse06_ev": 0.64, "above_valence_edge_in_r2scan_ev": 3.34}], "vertical_levels": [{"from_charge": "0", "to_charge": "−1", "above_valence_edge_in_hse06_ev": 3.82, "below_conduction_edge_in_hse06_ev": 0.89}, {"from_charge": "−1", "to_charge": "0", "above_valence_edge_in_hse06_ev": 1.37, "below_conduction_edge_in_hse06_ev": 3.34}, {"from_charge": "−1", "to_charge": "−2", "above_valence_edge_in_hse06_ev": 4.94, "below_conduction_edge_in_hse06_ev": -0.23, "notes_on_hse06": ["Here it lies within the conduction band."]}, {"from_charge": "−2", "to_charge": "−1", "above_valence_edge_in_hse06_ev": 1.86, "below_conduction_edge_in_hse06_ev": 2.85}], "u_by_charge_in_hse06_ev": {"−1": 1.62}, "states_in_hse06": [{"charge": "+1", "unpaired_electrons": 1, "carriers": "some trapped elsewhere in the film", "lowest_of_the_charges_tried_at_fermi_levels": "below 0.51 eV", "formation_energy_in_r2scan_ev": -0.23, "correction_included_in_hse06_ev": 0.37, "bonds_of_the_added_Ti": "N at 1.82, O at 1.83, O at 1.89, N at 1.91 Å", "atoms_with_most_spin": [{"atom": "N22", "spin": 0.83, "from_the_added_atom_angstrom": 5.6, "bonds": "Si at 1.74, Si at 1.75 Å"}], "unpaired_electrons_tried_in_either_method": [1], "starts": {"HSE06": 3, "r²SCAN": 15}, "largest_force_ev_per_angstrom": 0.022, "relaxed_positions_of_atoms_that_moved_over_0.15_angstrom": {"N6": [0.62, 3.02, 10.22], "N22": [6.78, 4.73, 0.25], "N29": [7.51, 2.62, 5.64], "N31": [10.26, 1.17, 10.12], "N33": [9.57, 2.66, 7.51], "O52": [0.36, 1.11, 7.6], "O56": [0.58, 6.93, 9.98], "O63": [9.49, 10.4, 8.66], "Si77": [7.72, 3.87, 9.7], "Si105": [10.71, 8.25, 9.48], "Ti110": [10.12, 1.01, 8.31]}}, {"charge": "0", "unpaired_electrons": 0, "lowest_of_the_charges_tried_at_fermi_levels": "above 0.51 eV and below 2.45 eV", "formation_energy_in_r2scan_ev": -0.27, "bonds_of_the_added_Ti": "N at 1.82, O at 1.84, O at 1.89, N at 1.90 Å", "other_minima": [{"uncorrected_energy_over_this_in_hse06_ev": 0.09, "unpaired_electrons": 0}], "unpaired_electrons_tried_in_either_method": [0], "starts": {"HSE06": 2, "r²SCAN": 11}, "largest_force_ev_per_angstrom": 0.013, "relaxed_positions_of_atoms_that_moved_over_0.15_angstrom": {"N6": [0.64, 3.01, 10.22], "N29": [7.52, 2.63, 5.66], "N31": [10.29, 1.16, 10.12], "N33": [9.59, 2.67, 7.51], "O52": [0.36, 1.1, 7.59], "O56": [0.58, 6.94, 10.0], "O63": [9.49, 10.41, 8.66], "Si85": [0.23, 1.85, 0.61], "Si105": [10.71, 8.24, 9.48], "Ti110": [10.12, 1.03, 8.32]}}, {"charge": "−1", "unpaired_electrons": 1, "carriers": "on or beside the defect", "lowest_of_the_charges_tried_at_fermi_levels": "above 2.45 eV and below 4.07 eV", "formation_energy_in_r2scan_ev": 1.82, "correction_included_in_hse06_ev": 0.13, "bonds_of_the_added_Ti": "N at 1.90, O at 1.93, N at 2.00, O at 2.15 Å", "atoms_with_most_spin": [{"atom": "Ti110", "spin": 0.88}], "unpaired_electrons_tried_in_either_method": [1], "starts": {"HSE06": 1, "r²SCAN": 11}, "largest_force_ev_per_angstrom": 0.04, "relaxed_positions_of_atoms_that_moved_over_0.15_angstrom": {"N6": [0.62, 2.98, 10.21], "N29": [7.52, 2.64, 5.69], "N31": [10.23, 1.11, 10.07], "N33": [9.62, 2.66, 7.53], "O52": [0.51, 1.17, 7.53], "Si76": [9.71, 10.68, 10.34], "Si85": [0.17, 1.79, 0.55], "Si87": [10.85, 4.35, 0.24], "Ti110": [10.2, 0.86, 8.18]}}, {"charge": "−2", "unpaired_electrons": 0, "carriers": "on or beside the defect", "lowest_of_the_charges_tried_at_fermi_levels": "above 4.07 eV", "formation_energy_in_r2scan_ev": 5.16, "correction_included_in_hse06_ev": 0.92, "bonds_of_the_added_Ti": "N at 1.85, O at 1.90, N at 1.92, N at 1.96, Si at 2.62 Å", "unpaired_electrons_tried_in_either_method": [0, 2], "starts": {"HSE06": 1, "r²SCAN": 19}, "largest_force_ev_per_angstrom": 0.015, "relaxed_positions_of_atoms_that_moved_over_0.15_angstrom": {"N4": [10.83, 3.18, 1.44], "N6": [1.2, 2.23, 10.16], "N9": [8.84, 4.73, 10.27], "N22": [6.36, 4.66, 0.13], "N24": [3.02, 3.39, 8.31], "N33": [9.73, 3.0, 7.48], "N34": [3.89, 2.35, 0.31], "N36": [-0.41, 5.62, 0.98], "N39": [0.99, 0.49, 1.61], "O45": [8.6, 7.01, 1.38], "O52": [0.66, 1.62, 7.46], "O54": [2.91, 1.44, 6.11], "O58": [0.23, 3.63, 5.85], "Si73": [2.61, 3.07, 9.97], "Si77": [7.42, 3.96, 9.75], "Si85": [0.32, 1.73, 0.71], "Si87": [10.57, 4.29, 0.07], "Si89": [0.4, 6.13, 2.39], "Ti110": [11.02, 2.39, 8.83]}}]}